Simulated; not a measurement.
{"material": "amorphous Nb₀.₈Y₀.₂O₂.₃ on monolayer WSe₂", "family": "amorphous insulators on monolayer channels", "design": {"channel": "WSe2", "host": "Nb", "guest": "Y", "share": 0.2, "nitrogen": 0}, "what": "one periodic stack of amorphous Nb₀.₈Y₀.₂O₂.₃ and monolayer WSe₂, with two interfaces", "formula": "Nb29W12Y7H8O87Se24", "method": "A stack is periodic, with one perfect trigonal prismatic sheet of 12 formula units between the two faces of a film of the insulator. The film was melted and quenched alone by the learned potential PET-MAD, with every mass set to 25 u, and four hydrogens on each face, which extra anions balance (two H₂O in an oxide). Restraints kept it within 21 Å, the anions apart, and each hydrogen on an anion near its face. That potential, with D3's dispersion, laid the sheet on the film and set the stack's height. Then r²SCAN+rVV10 relaxed its atoms for up to about eight steps at Γ, and r²SCAN at one other k-point lined up the sheet and the film's middle by the potentials at their atoms. The insulator's edges are medians over 6 cells of the glass alone, which PET-MAD quenched and r²SCAN relaxed. They are from PBE0 with 1/ε∞ of exact exchange, in one snapshot of PET-MAD's zero-point and 300 K vibrations. The sheet is cut from the 2H crystal, as r²SCAN+rVV10 relaxes that. Its edges are the free sheet's in HSE06, each moved as spin–orbit coupling moves r²SCAN's. The code is our DFT code, but for the crystal, the spin–orbit shifts and the glass's ε∞, which are VASP's.", "check_against_measurements": {"summary": "This method failed its check, against 20 barriers for holes by photoemission on MoS₂ and WS₂ of one or more layers. A change of insulator was 1.31 eV off (root mean square), where 0.5 was allowed and predicting no change gives 1.28. The values were 1.0 eV off, and the worst, one each of TiO₂ and ZnO, 2.5 eV. Three changes of channel on silica were 0.95 eV off, against 0.57. Six conduction edges by internal photoemission were from 0.4 eV too low to 1.4 eV too high. These figures are from before hydrogen was tethered to the anions in the melt. The channel's gap, which the barrier for electrons subtracts, is unchecked, as are the density, the permittivity and the bonds.", "properties": {}}, "caveats": ["The barriers rest on the dipoles of the film's faces, which the potential and the assumed amount of hydrogen set, and the standard errors leave that out. The potential feels no long-range field, and nothing keeps a film unpolarised. So a stack's barriers are for the film's middle, between faces whose own can differ by 2 eV. An insulator that is grown on a sheet may meet it quite differently, and its screening of the sheet's gap isn't included.", "A stack has a gap if r²SCAN gives it over 0.3 eV at its one k-point. The others are averaged in, and the mean is unsound if they are the majority.", "By our own rule, a cell is partly crystallised if its cations' strongest Bragg peak is over half a perfect crystal's. Glassy ones have 0.15 to 0.4 of it, and some lie between.", "The hybrid's gaps of these glasses can miss those of real films by about 2 eV either way. Silica's is 9.9 eV against a measured 8.9 (Afanas'ev and Stesmans, 2000).", "The quick quench leaves defects in some films, such as molecules of water, or silicon with under four anions."], "this_stack": {"electron_barrier_ev": -0.027, "hole_barrier_ev": 3.567, "r2scan_gap_at_one_k_point_ev": 1.249}, "mean_of_all_stacks": {"electron_barrier_ev": -0.048, "hole_barrier_ev": 3.588, "percent_with_a_gap": 100.0}, "partly_crystallised": false, "strongest_bragg_peak_of_the_cations": 0.229, "closest_pair_across_without_hydrogen": {"atoms": "Se–O", "angstrom": 3.01}, "hydrogens_on_no_anion": 0, "oxygens_with_two_or_more_hydrogens": 2, "quench_ps": 14.7, "structure_from_learned_potential": {"lattice_angstrom": [[11.424, 0.0, 0.0], [-5.712, 9.894, 0.0], [0.0, 0.0, 24.84]], "sites_fractional": [["W", 0.1721, 0.674, 0.0541], ["Se", 0.8394, 0.3414, 0.9866], ["Se", 0.8389, 0.3406, 0.1209], ["W", 0.3397, 0.0077, 0.0537], ["Se", 0.0057, 0.6746, 0.9873], ["Se", 0.0059, 0.6737, 0.1211], ["W", 0.1724, 0.1752, 0.0541], ["Se", 0.8386, 0.8405, 0.988], ["Se", 0.84, 0.842, 0.1218], ["W", 0.3388, 0.5072, 0.0547], ["Se", 0.006, 0.1745, 0.987], ["Se", 0.006, 0.1748, 0.1213], ["W", 0.5056, 0.8409, 0.0543], ["Se", 0.1728, 0.5073, 0.9872], ["Se", 0.1716, 0.5074, 0.1211], ["W", 0.5048, 0.3405, 0.0545], ["Se", 0.1716, 0.007, 0.9874], ["Se", 0.1737, 0.0087, 0.1203], ["W", 0.6719, 0.6752, 0.0552], ["Se", 0.3389, 0.341, 0.9876], ["Se", 0.3389, 0.3407, 0.1217], ["W", 0.8397, 0.0084, 0.0543], ["Se", 0.5056, 0.6736, 0.9877], ["Se", 0.5049, 0.6749, 0.1218], ["W", 0.673, 0.1747, 0.0537], ["Se", 0.3394, 0.8406, 0.9871], ["Se", 0.3387, 0.8412, 0.1209], ["W", 0.8401, 0.5074, 0.0541], ["Se", 0.5061, 0.1753, 0.987], ["Se", 0.5058, 0.1737, 0.1208], ["W", 0.0054, 0.8403, 0.0546], ["Se", 0.672, 0.5092, 0.9887], ["Se", 0.6733, 0.5071, 0.1209], ["W", 0.0053, 0.3407, 0.054], ["Se", 0.6726, 0.0072, 0.9871], ["Se", 0.6729, 0.0083, 0.1206], ["Nb", 0.8012, 0.7867, 0.7391], ["O", 0.5173, 0.4541, 0.5819], ["O", 0.0762, 0.2011, 0.707], ["O", 0.9674, 0.977, 0.5733], ["O", 0.3071, 0.3731, 0.6376], ["Nb", 0.7095, 0.5524, 0.3237], ["O", 0.3082, 0.1557, 0.8719], ["O", 0.2436, 0.8451, 0.5766], ["O", 0.7303, 0.4715, 0.6651], ["O", 0.2301, 0.1223, 0.6265], ["O", 0.1894, 0.4765, 0.4767], ["Nb", 0.0897, 0.6779, 0.5655], ["O", 0.2819, 0.7879, 0.7091], ["Nb", 0.8351, 0.4333, 0.6134], ["O", 0.8884, 0.8056, 0.674], ["Nb", 0.3358, 0.8036, 0.7779], ["O", 0.841, 0.4375, 0.7702], ["O", 0.1645, 0.9548, 0.4863], ["Nb", 0.3967, 0.5682, 0.3334], ["Nb", 0.1932, 0.6111, 0.4365], ["O", 0.3216, 0.0234, 0.3998], ["O", 0.5266, 0.9502, 0.7696], ["Y", 0.3718, 0.7788, 0.6265], ["O", 0.6872, 0.2504, 0.5996], ["O", 0.2677, 0.2566, 0.5291], ["Nb", 0.7299, 0.2541, 0.2917], ["O", 0.9534, 0.7378, 0.5323], ["O", 0.719, 0.646, 0.799], ["O", 0.7693, 0.898, 0.3205], ["O", 0.537, 0.5316, 0.3454], ["O", 0.0426, 0.2131, 0.481], ["Y", 0.8771, 0.5565, 0.463], ["O", 0.5382, 0.9659, 0.6617], ["O", 0.9347, 0.3951, 0.6547], ["O", 0.2965, 0.4031, 0.3933], ["O", 0.8903, 0.344, 0.2568], ["O", 0.6163, 0.7818, 0.4871], ["O", 0.6235, 0.5836, 0.2427], ["Nb", 0.0199, 0.4939, 0.8054], ["Y", 0.0427, 0.4326, 0.3243], ["O", 0.0887, 0.1598, 0.82], ["O", 0.4586, 0.2673, 0.6696], ["Nb", 0.2472, 0.2056, 0.6985], ["O", 0.0744, 0.415, 0.7452], ["O", 0.118, 0.6847, 0.486], ["Y", 0.1396, 0.4202, 0.6594], ["Nb", 0.5899, 0.8939, 0.302], ["Nb", 0.6584, 0.0716, 0.5994], ["O", 0.9977, 0.3448, 0.8412], ["O", 0.5616, 0.0372, 0.4575], ["Nb", 0.9007, 0.0271, 0.3651], ["Nb", 0.4064, 0.0707, 0.3245], ["O", 0.5324, 0.143, 0.2672], ["O", 0.4365, 0.412, 0.8636], ["O", 0.7197, 0.0795, 0.2883], ["O", 0.9628, 0.6549, 0.6223], ["O", 0.1709, 0.5907, 0.5998], ["O", 0.7228, 0.7109, 0.5834], ["Nb", 0.2397, 0.3356, 0.4673], ["O", 0.6981, 0.4097, 0.2856], ["Nb", 0.0593, 0.7769, 0.3003], ["Y", 0.1585, 0.0054, 0.8179], ["O", 0.3737, 0.7843, 0.4544], ["Nb", 0.9001, 0.7935, 0.5943], ["O", 0.7703, 0.5342, 0.3875], ["Nb", 0.6159, 0.33, 0.7103], ["Nb", 0.3768, 0.2517, 0.586], ["O", 0.021, 0.223, 0.35], ["O", 0.4542, 0.7071, 0.7985], ["O", 0.2092, 0.1788, 0.4192], ["O", 0.7839, 0.0848, 0.5427], ["Nb", 0.2118, 0.2419, 0.3432], ["O", 0.0502, 0.8453, 0.2298], ["O", 0.2403, 0.0744, 0.7403], ["O", 0.588, 0.3915, 0.7745], ["Nb", 0.6994, 0.1919, 0.4171], ["O", 0.2634, 0.6092, 0.3642], ["O", 0.5937, 0.6057, 0.702], ["O", 0.3294, 0.3584, 0.7432], ["Nb", 0.5775, 0.6038, 0.5232], ["O", 0.3466, 0.2089, 0.3185], ["O", 0.2517, 0.409, 0.2975], ["O", 0.0691, 0.6268, 0.2911], ["O", 0.5379, 0.7626, 0.3766], ["O", 0.8669, 0.71, 0.3021], ["Nb", 0.7681, 0.5125, 0.8223], ["Nb", 0.5633, 0.8655, 0.4382], ["O", 0.0444, 0.2688, 0.5933], ["O", 0.254, 0.9269, 0.2957], ["O", 0.4199, 0.49, 0.4858], ["O", 0.7614, 0.3264, 0.4641], ["O", 0.3507, 0.599, 0.6781], ["O", 0.9168, 0.485, 0.5449], ["O", 0.4377, 0.1576, 0.5487], ["O", 0.0689, 0.8035, 0.3799], ["Nb", 0.1367, 0.9721, 0.4172], ["Y", 0.3643, 0.9684, 0.5027], ["Y", 0.4805, 0.5264, 0.7835], ["O", 0.4864, 0.9438, 0.3424], ["Nb", 0.4685, 0.5523, 0.6445], ["Nb", 0.6736, 0.0322, 0.7222], ["O", 0.4795, 0.691, 0.2783], ["O", 0.8306, 0.1251, 0.771], ["O", 0.6767, 0.419, 0.8784], ["Nb", 0.9664, 0.1341, 0.5473], ["O", 0.523, 0.8972, 0.2312], ["O", 0.7505, 0.0373, 0.4074], ["O", 0.6604, 0.1974, 0.7187], ["O", 0.2712, 0.8954, 0.8161], ["O", 0.5837, 0.2063, 0.3684], ["O", 0.9507, 0.5946, 0.8478], ["O", 0.5085, 0.9399, 0.5611], ["O", 0.0801, 0.0453, 0.335], ["O", 0.9459, 0.8835, 0.7813], ["O", 0.6955, 0.5699, 0.4906], ["O", 0.0236, 0.5211, 0.4044], ["O", 0.833, 0.2937, 0.3581], ["O", 0.7057, 0.8765, 0.7348], ["O", 0.9417, 0.9489, 0.4207], ["O", 0.78, 0.0747, 0.6532], ["Nb", 0.0141, 0.2321, 0.7781], ["O", 0.4841, 0.6701, 0.5886], ["O", 0.1986, 0.6303, 0.8097], ["H", 0.1335, 0.9182, 0.216], ["H", 0.6694, 0.5923, 0.209], ["H", 0.5799, 0.6384, 0.2416], ["H", 0.54, 0.9872, 0.223], ["H", 0.5445, 0.7831, 0.7933], ["H", 0.3731, 0.3072, 0.865], ["H", 0.5207, 0.4186, 0.8768], ["H", 0.3829, 0.1424, 0.8804]]}, "structure_after_r2scan": {"lattice_angstrom": [[11.424, 0.0, 0.0], [-5.712, 9.894, 0.0], [0.0, 0.0, 24.84]], "sites_fractional": [["W", 0.1697, 0.6937, 0.0498], ["Se", 0.8374, 0.3601, 0.9818], ["Se", 0.8366, 0.3604, 0.117], ["W", 0.3373, 0.0267, 0.0498], ["Se", 0.0037, 0.694, 0.9822], ["Se", 0.0025, 0.6918, 0.1172], ["W", 0.1691, 0.1937, 0.0502], ["Se", 0.8362, 0.86, 0.9829], ["Se", 0.8366, 0.8605, 0.118], ["W", 0.3367, 0.5269, 0.0503], ["Se", 0.003, 0.1933, 0.9825], ["Se", 0.0029, 0.1939, 0.1176], ["W", 0.5028, 0.86, 0.0503], ["Se", 0.1701, 0.5267, 0.9826], ["Se", 0.1694, 0.5268, 0.1172], ["W", 0.5014, 0.3588, 0.05], ["Se", 0.1684, 0.0255, 0.9831], ["Se", 0.17, 0.0267, 0.1167], ["W", 0.6695, 0.6953, 0.0505], ["Se", 0.3347, 0.3596, 0.9832], ["Se", 0.336, 0.36, 0.1177], ["W", 0.8372, 0.027, 0.0502], ["Se", 0.5029, 0.6937, 0.9829], ["Se", 0.5025, 0.6938, 0.1179], ["W", 0.6705, 0.1946, 0.0495], ["Se", 0.3369, 0.8601, 0.9826], ["Se", 0.3359, 0.8602, 0.1174], ["W", 0.838, 0.5265, 0.0492], ["Se", 0.5033, 0.1938, 0.9826], ["Se", 0.5036, 0.1933, 0.1172], ["W", 0.0019, 0.8584, 0.0504], ["Se", 0.6691, 0.5286, 0.9837], ["Se", 0.6708, 0.5264, 0.1159], ["W", 0.0028, 0.3597, 0.0498], ["Se", 0.67, 0.0265, 0.9829], ["Se", 0.6704, 0.0281, 0.117], ["Nb", 0.7995, 0.7808, 0.7408], ["O", 0.5107, 0.4471, 0.5843], ["O", 0.0751, 0.2012, 0.7114], ["O", 0.9726, 0.9721, 0.5745], ["O", 0.3005, 0.3673, 0.6392], ["Nb", 0.7155, 0.5466, 0.3243], ["O", 0.3366, 0.172, 0.8646], ["O", 0.2442, 0.8393, 0.576], ["O", 0.726, 0.4669, 0.6642], ["O", 0.225, 0.1168, 0.6303], ["O", 0.1957, 0.4752, 0.4732], ["Nb", 0.0902, 0.6718, 0.5662], ["O", 0.2857, 0.7949, 0.7087], ["Nb", 0.8328, 0.4281, 0.6143], ["O", 0.8832, 0.795, 0.6747], ["Nb", 0.3351, 0.8066, 0.7779], ["O", 0.8404, 0.4367, 0.7709], ["O", 0.1632, 0.9442, 0.4877], ["Nb", 0.4002, 0.5576, 0.333], ["Nb", 0.1932, 0.6092, 0.4344], ["O", 0.3282, 0.0208, 0.404], ["O", 0.5273, 0.9512, 0.7704], ["Y", 0.3726, 0.7761, 0.6276], ["O", 0.6859, 0.2426, 0.6002], ["O", 0.2452, 0.2435, 0.5329], ["Nb", 0.7355, 0.2443, 0.2926], ["O", 0.9511, 0.7281, 0.5335], ["O", 0.7171, 0.6441, 0.8007], ["O", 0.7681, 0.8807, 0.3211], ["O", 0.5398, 0.5205, 0.3449], ["O", 0.0377, 0.2122, 0.4793], ["Y", 0.8774, 0.55, 0.4649], ["O", 0.5486, 0.9529, 0.6626], ["O", 0.9305, 0.3901, 0.6566], ["O", 0.2997, 0.3936, 0.3934], ["O", 0.8931, 0.3319, 0.2567], ["O", 0.605, 0.7666, 0.4868], ["O", 0.6355, 0.5791, 0.2432], ["Nb", 0.0159, 0.4932, 0.8081], ["Y", 0.0475, 0.4249, 0.3235], ["O", 0.0937, 0.1604, 0.8238], ["O", 0.4546, 0.2643, 0.6702], ["Nb", 0.2443, 0.2046, 0.7019], ["O", 0.07, 0.4101, 0.7481], ["O", 0.1159, 0.6733, 0.4872], ["Y", 0.1349, 0.4149, 0.6628], ["Nb", 0.5911, 0.8836, 0.3031], ["Nb", 0.6655, 0.0677, 0.6011], ["O", 0.9987, 0.345, 0.8446], ["O", 0.5689, 0.032, 0.4589], ["Nb", 0.9021, 0.0114, 0.364], ["Nb", 0.4129, 0.0664, 0.3277], ["O", 0.5364, 0.1337, 0.2694], ["O", 0.4367, 0.4266, 0.8634], ["O", 0.7235, 0.068, 0.2898], ["O", 0.9644, 0.6498, 0.6236], ["O", 0.1699, 0.5848, 0.6014], ["O", 0.7237, 0.706, 0.5824], ["Nb", 0.2357, 0.3266, 0.4673], ["O", 0.7058, 0.4016, 0.2884], ["Nb", 0.0657, 0.77, 0.3006], ["Y", 0.1533, 0.0003, 0.8204], ["O", 0.373, 0.7833, 0.452], ["Nb", 0.9005, 0.7877, 0.5957], ["O", 0.7709, 0.5299, 0.3894], ["Nb", 0.6126, 0.3269, 0.7106], ["Nb", 0.3666, 0.2463, 0.5882], ["O", 0.0223, 0.2098, 0.3495], ["O", 0.4498, 0.7102, 0.7996], ["O", 0.2065, 0.1686, 0.4203], ["O", 0.7917, 0.0748, 0.5467], ["Nb", 0.2107, 0.232, 0.3437], ["O", 0.0711, 0.8491, 0.2316], ["O", 0.2382, 0.0734, 0.7438], ["O", 0.5863, 0.3895, 0.7746], ["Nb", 0.7077, 0.1836, 0.4182], ["O", 0.2654, 0.5984, 0.3637], ["O", 0.5933, 0.6047, 0.7029], ["O", 0.3334, 0.3617, 0.7431], ["Nb", 0.5738, 0.5941, 0.5251], ["O", 0.3458, 0.1965, 0.3204], ["O", 0.2523, 0.397, 0.2977], ["O", 0.0707, 0.6178, 0.2903], ["O", 0.5374, 0.7492, 0.3766], ["O", 0.8748, 0.7067, 0.3051], ["Nb", 0.7597, 0.5032, 0.8243], ["Nb", 0.5621, 0.8573, 0.4368], ["O", 0.0443, 0.2655, 0.5946], ["O", 0.2633, 0.9167, 0.3018], ["O", 0.4163, 0.4708, 0.4885], ["O", 0.7696, 0.3196, 0.4643], ["O", 0.3468, 0.595, 0.6803], ["O", 0.9164, 0.4776, 0.5463], ["O", 0.4283, 0.1562, 0.5486], ["O", 0.079, 0.7956, 0.3808], ["Nb", 0.1402, 0.9628, 0.4184], ["Y", 0.3699, 0.9686, 0.5032], ["Y", 0.479, 0.5284, 0.788], ["O", 0.4944, 0.9361, 0.3468], ["Nb", 0.4642, 0.547, 0.6474], ["Nb", 0.6783, 0.0324, 0.725], ["O", 0.4813, 0.6798, 0.2784], ["O", 0.8301, 0.1242, 0.7758], ["O", 0.6716, 0.4006, 0.8782], ["Nb", 0.9778, 0.1323, 0.548], ["O", 0.5167, 0.8879, 0.2346], ["O", 0.7522, 0.0242, 0.4071], ["O", 0.6554, 0.1934, 0.7196], ["O", 0.2733, 0.8997, 0.8172], ["O", 0.5897, 0.1969, 0.3701], ["O", 0.9438, 0.5877, 0.8503], ["O", 0.5101, 0.9414, 0.5629], ["O", 0.0817, 0.0324, 0.3352], ["O", 0.9477, 0.8797, 0.7813], ["O", 0.6928, 0.5598, 0.4936], ["O", 0.0244, 0.5178, 0.4026], ["O", 0.8402, 0.2845, 0.3585], ["O", 0.7089, 0.8757, 0.7372], ["O", 0.943, 0.936, 0.4207], ["O", 0.7889, 0.0862, 0.6577], ["Nb", 0.0136, 0.2323, 0.784], ["O", 0.4828, 0.6636, 0.5904], ["O", 0.1927, 0.6327, 0.8072], ["H", 0.1329, 0.9429, 0.2237], ["H", 0.6676, 0.5706, 0.2081], ["H", 0.5835, 0.6251, 0.2398], ["H", 0.5268, 0.9761, 0.2273], ["H", 0.5411, 0.7861, 0.7963], ["H", 0.3673, 0.2737, 0.864], ["H", 0.5061, 0.4356, 0.8882], ["H", 0.4195, 0.1688, 0.8662]]}, "definitions": "The barrier for holes is the channel's valence edge less the insulator's, and that for electrons is the insulator's conduction edge less the channel's. By our own rule, the glass's valence edge passes over one filled level for every 20 anions, which in oxides usually puts it 0.2 to 0.7 eV under the highest, and with nitrogen can put it further. Its conduction edge passes over up to as many empty levels that are spread over fewer than ten atoms.", "run_times": ["r²SCAN and HSE06 on the channel in our DFT code, 2 runs (3 to 12 atoms): 24 to 45 s each on 16 vCPUs (AMD EPYC, Intel Xeon).", "melt, quench and vibrations of the glass with PET-MAD, 6 runs (99 atoms): 2,454 to 2,585 s each on 4 vCPUs (AMD EPYC).", "r²SCAN relaxation of the glass in our DFT code, 6 runs (99 atoms): 217 to 1,347 s each on 16 vCPUs (AMD EPYC, Intel Xeon).", "levels of the glass in our DFT code, once with HSE06 and twice with dielectric-dependent PBE0, 6 runs (99 atoms): 314 to 1,065 s each on 16 vCPUs (AMD EPYC, Intel Xeon).", "melt and quench of the film with PET-MAD, 16 runs (131 atoms): 2,088 to 4,476 s each on 4 vCPUs (AMD EPYC).", "relaxation of the sheet on the film with PET-MAD and D3, 16 runs (167 atoms): 264 to 765 s each on 4 vCPUs (AMD EPYC, Intel Xeon).", "r²SCAN+rVV10 relaxation of the stack in our DFT code, 16 runs (167 atoms): 78 to 166 s each on 16 vCPUs (AMD EPYC)."]}